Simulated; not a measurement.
{"formula": "Ca(OH)2", "space_group": "P-3m1", "property": "relaxed structure and ground state", "method": {"name": "AM05", "program": "VASP 6.6.1", "in_general": "The crystal is relaxed with density functional theory in VASP, a plane-wave PAW code, using AM05, a GGA functional, with spin. DFT starts from a learned potential's guess (PET-MAD or PET-OMat) where that lies near the starting structure, and from the starting structure too where the guess goes far. A few collinear magnetic orders are tried wherever a moment survives, and the relaxation keeps the starting symmetry unless such an order lowers it. All this is at 0 K, for perfectly ordered crystals, without zero-point energy, spin–orbit coupling, a Hubbard U or long-range dispersion forces. VASP gives the energies, forces and stresses, and our own optimiser moves the atoms and the cell, with the stress corrected for the finite cutoff."}, "structure": {"cell": {"a": 3.581, "c": 4.894}, "sites": [["Ca", "1a", 0, 0, 0], ["O", "2d", "1/3", "2/3", 0.2325], ["H", "2d", "1/3", "2/3", 0.4314]], "relaxed_in": "AM05", "starting_structure": "a measured one from the Crystallography Open Database", "before_relaxation": {"space_group": "P-3m1", "cell": {"a": 3.589, "c": 4.911}, "sites": [["Ca", "1a", 0, 0, 0], ["O", "2d", "1/3", "2/3", 0.2341], ["H", "2d", "1/3", "2/3", 0.4285]]}}, "values": {"volume_Å3_per_atom": 10.87, "density_g_per_cm3": 2.26, "band_gap_eV": 4.24, "least_direct_gap_eV": 4.24, "magnetic_order": "none"}, "measured": ["Measured at an unlisted temperature: a = 3.589 Å and c = 4.911 Å (Acta Crystallographica B 49, 812, 1993; COD 1001769). The relaxed volume is 0.8% smaller. In the measured cell, the relaxed fractional coordinates put every atom within 0.02 Å of its measured place."], "notes_on_the_results": {"notes": ["Relaxed Ca(OH)₂: space group P-3m1, 5 atoms in the primitive cell, 10.87 Å³ per atom, 2.26 g/cm³", "Neighbours: Ca has 6 O at 2.36 Å [CaO₆ octahedron, angles 81 to 99°]. O has 1 H at 0.97 Å and 3 Ca at 2.36 Å. H has 1 O at 0.97 Å, and faces 3 O at 2.64 Å (O–H···O 129°). The shortest Ca–Ca distance is 3.58 Å.", "The strongest bonds, judged by their lengths, form layers, and the shortest contact between those is H–H at 2.17 Å. Between atoms other than H it is O–O at 3.34 Å.", "Elemental O couldn't be calculated in AM05, so there is no formation energy.", "Magnetism: no moments survive from a start with parallel spins.", "Band gap (AM05): 4.24 eV, direct, at Γ."]}, "run_times": {"this_calculation": ["VASP, AM05 single point (5 atoms, 100 k-points, spin-polarised, light settings): 12 s on 16 vCPUs (Intel Xeon).", "The learned potential PET-OMat, finite-difference Hessian to precondition DFT's relaxation, 2 runs (5 atoms): 8 to 9 s each on 4 vCPUs (Intel Xeon).", "VASP, AM05 relaxation, 2 runs (5 atoms): 31 s (450 k-points, 3 steps) and 40 s (100 k-points, 4 steps) on 16 vCPUs (AMD EPYC).", "VASP, AM05 single point with band energies (5 atoms, 240 k-points, bands at 120 k-points): 20 s on 16 vCPUs (AMD EPYC).", "Together these used 29 vCPU-minutes."]}}